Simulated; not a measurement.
{"formula": "Li2Pd(IO3)6", "space_group": "P3", "property": "electric field gradients and quadrupole couplings", "method": {"name": "r²SCAN", "program": "dft", "known_error": "In our tests on 74 crystals, 83 quadrupole couplings of various elements lay typically 10% from the measured ones, and within 25% four times in five, though small ones can be far off."}, "notes": ["The gradients are for atoms at rest. Vzz is the tensor's principal value of largest size. A coupling is the size of eQVzz/h, for the isotope's tabulated quadrupole moment Q (Stone, IAEA, INDC(NDS)-0833, 2021). A site's number counts its element's sites in the structure's order.", "Spin–orbit coupling is left out, which can move the gradients at and beside I. In our tests it moved some heavy elements' by next to nothing, and Bi's in Bi₂Se₃ by over half.", "The remaining notes are on the crystal's structure and ground state.", "In our tests on compounds of Rh, Ir, Pd, Pt or Au with oxygen or a halogen, the gap in r²SCAN was typically 30 to 50% narrower than HSE06's, which may itself be too wide."], "structure": {"cell": {"a": 9.272, "c": 5.272}, "sites": [["Li", "1a", 0, 0, 0], ["Li", "1b", "1/3", "2/3", 0.4562], ["Pd", "1c", "2/3", "1/3", 0.551], ["I", "3d", 0.0063, 0.3609, 0.9126], ["I", "3d", 0.3057, 0.3021, 0.4242], ["O", "3d", 0.0568, 0.2149, 0.7749], ["O", "3d", 0.1137, 0.5343, 0.6997], ["O", "3d", 0.1715, 0.7231, 0.2347], ["O", "3d", 0.2192, 0.123, 0.2186], ["O", "3d", 0.4637, 0.2089, 0.7636], ["O", "3d", 0.5299, 0.3875, 0.322]], "relaxed_in": "r²SCAN", "starting_structure": "a guess, made by putting other elements into another crystal's structure, and relaxing or resizing it with learned potentials"}, "values": {"sites": {"Li1": {"Vzz_1e21_V_per_m2": 0.008, "asymmetry": 0.0, "isotope": "7Li", "quadrupole_coupling_size_MHz": 0.0073, "highest_NQR_line_MHz": 0.0037}, "Li2": {"Vzz_1e21_V_per_m2": -0.011, "asymmetry": 0.0, "isotope": "7Li", "quadrupole_coupling_size_MHz": 0.011, "highest_NQR_line_MHz": 0.006}, "Pd": {"Vzz_1e21_V_per_m2": null}, "I1": {"Vzz_1e21_V_per_m2": -55.1, "asymmetry": 0.37, "Vzz_axis": "at 51° to its shortest bond (to O)", "isotope": "127I", "quadrupole_coupling_size_MHz": 917, "highest_NQR_line_MHz": 268}, "I2": {"Vzz_1e21_V_per_m2": -52.6, "asymmetry": 0.21, "Vzz_axis": "at 58° to its shortest bond (to O)", "isotope": "127I", "quadrupole_coupling_size_MHz": 876, "highest_NQR_line_MHz": 260}, "O1": {"Vzz_1e21_V_per_m2": 14.6, "asymmetry": 0.14, "isotope": "17O", "quadrupole_coupling_size_MHz": 9.02, "highest_NQR_line_MHz": 2.7}, "O2": {"Vzz_1e21_V_per_m2": 14.1, "asymmetry": 0.37, "isotope": "17O", "quadrupole_coupling_size_MHz": 8.75, "highest_NQR_line_MHz": 2.56}, "O3": {"Vzz_1e21_V_per_m2": 14.5, "asymmetry": 0.21, "isotope": "17O", "quadrupole_coupling_size_MHz": 8.95, "highest_NQR_line_MHz": 2.66}, "O4": {"Vzz_1e21_V_per_m2": 14.0, "asymmetry": 0.24, "isotope": "17O", "quadrupole_coupling_size_MHz": 8.66, "highest_NQR_line_MHz": 2.57}, "O5": {"Vzz_1e21_V_per_m2": 15.2, "asymmetry": 0.7, "isotope": "17O", "quadrupole_coupling_size_MHz": 9.39, "highest_NQR_line_MHz": 2.61}, "O6": {"Vzz_1e21_V_per_m2": -15.3, "asymmetry": 0.73, "isotope": "17O", "quadrupole_coupling_size_MHz": 9.47, "highest_NQR_line_MHz": 2.62}}}, "ground_state": {"method": "r²SCAN", "program": "dft", "energy_above_hull_meV_per_atom": 0, "magnetic_order": "none"}, "notes_on_the_results": {"notes": ["In 10²¹ V/m², Vzz comes out as −0.61 (asymmetry 0.00) at Pd. That isn't given as a value, since it's what is left of large parts that cancel, on which our codes have disagreed.", "By Löwdin's projections, I1's p orbital along the axis of Vzz holds 1.14 electrons, and the two across it 0.84 each on average; I2's p orbital along the axis of Vzz holds 1.12 electrons, and the two across it 0.85 each on average. These counts move charge from anions to cations, so they compare only between sites with like neighbours, and to about 0.03 electron. In our tests such counts followed large changes of a gradient, but not always those of about 10%."]}, "run_times": {"this_property": ["r²SCAN single point with electric field gradients (27 atoms, 112 k-points): 9 s on 16 vCPUs (AMD EPYC).", "r²SCAN single point (27 atoms, 112 k-points): 33 s on 16 vCPUs (Intel Xeon).", "Together these used 11 vCPU-minutes."]}}